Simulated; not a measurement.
{"formula": "Mn2FeB2", "space_group": "P4/mbm", "property": "magnetic ground state among collinear orders", "method": {"name": "r²SCAN", "program": "dft", "known_error": "On metals of V to Ni other than oxides and halides in our tests, it told rightly whether a magnet has a net moment or is an antiferromagnet in 82 of 96, made strong magnets' net moments 14% too large on average, and gave moments to 13 of 22 that have no magnetic order. Its competing phases and elements may have used any of our builds. Put on one zero, their energies agreed within 0.13 meV per atom in nine of ten, but about one magnetic run in fifty ended in another state."}, "notes": ["The moments are spins alone, and a site's is that within a sphere whose radius is about 0.4 of its atom's shortest bond.", "The polarisation is averaged over about 0.1 eV.", "Moments that are too large can reverse the polarisation's sign, as they do in iron.", "r²SCAN puts the magnetic metals Cr, Fe and Co too low in energy beside many of their compounds, so one that has been made can seem unstable, most of all where that element is among its competing phases.", "In our tests r²SCAN made most magnetic metals' net moments too large, a few by over half. A weak moment can be several times too large, and even a large one may not be real."], "caution": "Some of these results are doubtful; see the notes after them.", "structure": {"cell": {"a": 5.484, "c": 2.971}, "sites": [["Mn", "4g", 0.1741, 0.6741, 0], ["Fe", "2b", 0, 0, 0.5], ["B", "4h", 0.383, 0.883, 0.5]], "relaxed_in": "r²SCAN", "starting_structure": "a calculated one from the Alexandria database"}, "values": {"magnetic_order": "ferromagnetic", "kind_of_order_is_decided_in_this_method": true, "net_moment_μB_per_formula_unit": 6.53, "magnetisation_T": 1.71, "site_moments_μB": {"Mn": 2.37, "Fe": 2.15, "B": -0.16}, "spin_polarisation_at_fermi_level_percent": 43, "list_of_orders": [{"order": "parallel spins", "energy_meV_per_magnetic_atom": 0}, {"order": "spins opposed in none of the Fe–Mn pairs at 2.51 Å and all of the Mn–Mn pairs at 2.70 Å (2.3 μB on only half of the Fe)", "energy_meV_per_magnetic_atom": 67}, {"order": "spins opposed in half of the Fe–Mn pairs at 2.51 Å, none of the Mn–Mn pairs at 2.70 Å and all of the Fe–Fe pairs at 3.88 Å (1.5 μB on Fe)", "energy_meV_per_magnetic_atom": 112}, {"order": "Fe opposed to Mn (spins opposed in all of the Fe–Mn pairs at 2.51 Å and none of the Mn–Mn pairs at 2.70 Å)", "energy_meV_per_magnetic_atom": 329}]}, "ground_state": {"method": "r²SCAN", "program": "dft", "energy_above_hull_meV_per_atom": 37}, "notes_on_the_results": {"notes": ["By their coarse meshes of k-points, the list's energies can be several meV off.", "This is the lowest state found from 20 collinear starts. The list's distances and energies, per Mn or Fe atom, are from rougher runs with fewer k-points, on the structure relaxed from parallel spins. With the two compared states relaxed and with the full k-points, the best other state lies 50 meV per Mn or Fe atom higher. The list leaves out further states, from +123 up.", "The best other state, which lay at +67 meV per Mn or Fe atom in the rougher runs, has relaxed into a structure that differs from the ground state's by a strain of up to 2.6% and shifts of up to 0.03 Å. A start with parallel spins that is relaxed from there reaches no clearly lower form."]}}